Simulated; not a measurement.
{"formula": "As2S5", "space_group": "C2/c", "property": "Seebeck coefficient against doping and temperature", "of": {"carriers": "holes"}, "method": {"name": "Boltzmann equation at a constant relaxation time, on HSE06's bands with spin–orbit coupling, as our own script fitted them to its levels and r²SCAN's", "program": "The DFT code and BoltzTraP2 26.3.1", "known_error": "In our only tests with gaps over 1 eV in r²SCAN, on three oxides and TiCoSb, whose gaps reach 2.2 eV, it fell short of all 14 measured coefficients, typically by a third."}, "notes": ["BoltzTraP2 interpolated the bands from 371 k-points that symmetry leaves distinct, and misses further points near the edges by about 2 meV.", "Each mass is that of one parabolic band with as many holes and the same conductivity or Seebeck coefficient.", "While one sign of carrier conducts, the coefficient depends on how the relaxation time changes with energy, and not on its length. The second set of values has scattering in proportion to the density of states, which in doped crystals missed measurements by more, nearly always falling short, and sometimes had the wrong sign.", "Doping only moves the Fermi level in the static crystal's bands, which is crude at 10²¹ per cm³. Phonon drag and polarons are left out, and whether the crystal can be so doped or so heated isn't calculated.", "The remaining notes are on the crystal's structure and ground state.", "The gap in r²SCAN+rVV10 is typically 20 to 30% too narrow, by our tests."], "caution": "Some of these results are doubtful; see the notes after them.", "values": {"net_doping_per_cm3": [1e+18, 1e+19, 1e+20, 1e+21], "seebeck_coefficient_microvolt_per_K": {"300 K": [625, 427, 232, 79], "600 K": [712, 514, 318, 139], "900 K": [762, 564, 367, 179]}, "seebeck_coefficient_with_scattering_by_density_of_states_microvolt_per_K": {"300 K": [584, 386, 192, 41], "600 K": [667, 468, 272, 104], "900 K": [721, 523, 326, 145]}, "seebeck_coefficient_by_axis_microvolt_per_K": {"best conducting": {"300 K": [625, 427, 232, 75], "600 K": [709, 511, 314, 134], "900 K": [760, 562, 364, 177]}, "second": {"300 K": [595, 396, 198, 151], "600 K": [665, 467, 270, 188], "900 K": [808, 609, 410, 202]}, "third": {"300 K": [711, 514, 325, 31], "600 K": [794, 596, 397, 95], "900 K": [720, 521, 325, 146]}}, "conductivity_over_relaxation_time_1e18_per_ohm_m_s": {"300 K": [0.022, 0.22, 2.1, 17], "600 K": [0.018, 0.18, 1.8, 15], "900 K": [0.016, 0.16, 1.5, 14]}, "conductivity_over_relaxation_time_by_axis_1e18_per_ohm_m_s": {"best conducting": {"300 K": [0.055, 0.55, 5.4, 41], "600 K": [0.044, 0.44, 4.3, 37], "900 K": [0.038, 0.38, 3.7, 34]}, "second": {"300 K": [0.0086, 0.086, 0.8, 5.0], "600 K": [0.0051, 0.05, 0.48, 5.9], "900 K": [0.0054, 0.054, 0.55, 5.9]}, "third": {"300 K": [0.0026, 0.026, 0.28, 3.6], "600 K": [0.0046, 0.046, 0.47, 3.0], "900 K": [0.0035, 0.035, 0.34, 2.6]}}, "fermi_level_below_the_valence_band_top_eV": {"300 K": [-0.13, -0.07, 0.0, 0.1], "600 K": [-0.31, -0.19, -0.07, 0.08], "900 K": [-0.52, -0.34, -0.16, 0.05]}, "conductivity_mass_in_electron_masses": {"300 K": [1.3, 1.3, 1.3, 1.7], "600 K": [1.6, 1.6, 1.6, 1.8], "900 K": [1.8, 1.8, 1.8, 2.0]}, "seebeck_mass_in_electron_masses": {"300 K": [2.8, 2.8, 2.7, 2.8], "600 K": [2.7, 2.7, 2.7, 2.7], "900 K": [2.7, 2.7, 2.7, 2.6]}, "highest_power_factor_over_relaxation_time_1e10_W_per_m_K2_s": {"300 K": 13, "600 K": 30, "900 K": 45}, "doping_at_that_power_factor_per_cm3": {"300 K": 3e+20, "600 K": 7e+20, "900 K": 1e+21}, "seebeck_coefficient_at_that_power_factor_microvolt_per_K": {"300 K": 160, "600 K": 160, "900 K": 179}, "gap_of_these_bands_eV": 2.18}, "structure": {"cell": {"a": 14.224, "b": 8.616, "c": 6.201, "beta": 112.05}, "sites": [["As", "8f", 0.1263, 0.0888, 0.2716], ["S", "4e", 0, 0.9137, 0.25], ["S", "8f", 0.0399, 0.4197, 0.4195], ["S", "8f", 0.223, 0.077, 0.665]], "relaxed_in": "r²SCAN+rVV10", "starting_structure": "a calculated one from the Open Quantum Materials Database"}, "ground_state": {"method": "r²SCAN+rVV10", "program": "dft", "energy_above_hull_meV_per_atom": 67, "magnetic_order": "none"}, "notes_on_the_results": {"notes": ["The bands are r²SCAN's, corrected by a fit to HSE06's own levels at 36 k-points. Near the edges the fit misses a point that is left out of it by about 5 meV, on average.", "The bands have a gap of 2.18 eV, against a gap of 1.57 eV in r²SCAN with spin–orbit coupling.", "Within 0.3 eV of their top, the valence bands have maxima at the zone-boundary point k = (0.5, 0.5, 0) (one valley), at a point near k = (0.8, 0, 0.18) (2 valleys, 0.10 eV lower), at the zone-boundary point k = (0.5, 0.5, 0) (2 valleys, 0.10 eV lower) and at the zone-boundary point k = (1, 0, 0) (one valley, 0.27 eV lower). Here k is in the reciprocal axes of the conventional cell. Valleys with a barrier of under 15 meV between them count as one.", "The values without an axis are for grains of all orientations side by side. In so low a symmetry the axes are the conductivity's principal ones, which are found anew at each doping and temperature. It can conduct under 5% as well along the third as it does at best, so the coefficient there is of little use.", "The highest power factor is sought among the dopings of 10¹⁷ to 10²¹ per cm³ that give the coefficient the carriers' own sign, and leave the Fermi level within 0.5 eV of the gap. At 900 K it is still rising at one of those limits."]}, "run_times": {"this_property": ["r²SCAN single point (14 atoms, 30 k-points): 8 s on 4 vCPUs (AMD EPYC).", "r²SCAN single point (14 atoms, 126 k-points): 7 s on 16 vCPUs (AMD EPYC).", "r²SCAN single point with band energies, 2 runs (14 atoms, 30 k-points): 7 s (bands at 41 k-points) and 9 s (bands at 77 k-points) on 16 vCPUs (AMD EPYC).", "r²SCAN+SOC single point with band energies, 8 runs (14 atoms, 30 k-points): from 11 s (bands at 6 k-points) to 46 s (bands at 88 k-points) on 16 vCPUs (AMD EPYC), summing to 4.0 min.", "Gaussian-process model of a hybrid's correction to the bands, 3 runs: 2 to 3 s each on 4 vCPUs (AMD EPYC), summing to 8 s.", "HSE06+SOC single point with band energies, 2 runs (14 atoms, 12 k-points, light settings): 1.9 min (bands at 12 k-points) and 2.2 min (bands at 18 k-points) on 16 vCPUs (AMD EPYC).", "BoltzTraP2, band interpolation and Boltzmann transport (14 atoms, 12 bands, 371 irreducible k-points): 5 s on 4 vCPUs (AMD EPYC).", "BoltzTraP2, band interpolation and search for valleys (14 atoms, 12 bands, 371 irreducible k-points): 3 s on 4 vCPUs (AMD EPYC).", "Together these used 2.3 vCPU-hours."]}}